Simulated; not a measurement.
{"formula": "Cs3Bi2Br9", "space_group": "P-3m1", "property": "surface energy and band edges", "of": {"face": "(0 0 0 1)", "termination": "CsBr3, with Bi at 1.43 Å beneath it as cut"}, "method": {"name": "r²SCAN+rVV10 on a slab, with HSE06 for the band edges that are marked so", "program": "dft", "known_error": "In our tests on ten faces, ionisation energies were on average 0.4 eV off in HSE06 and 0.8 in r²SCAN, and up to 1.1 and 1.7 too low (MgO), and seven faces' affinities 0.3 and 0.4 eV off on average, and up to 0.9 and 1.2; the surface energy is untested."}, "notes": ["The cut breaks 11.1 Cs–Br (3.92 Å) bonds per nm², for the two new faces together.", "The slab is bare and stoichiometric. A learned potential (PET-OMat) chose its cut and starting positions, from which r²SCAN+rVV10 relaxed it, with its middle held. A reconstruction may have been missed.", "The remaining notes are on the crystal's structure and ground state.", "Without spin–orbit coupling, the gap in r²SCAN+rVV10 of a compound of Pb, Bi or Po can be far wider than the real one, as it is in PbTe and Bi₂Te₃.", "With spin–orbit coupling a gap in r²SCAN+rVV10 is usually too narrow, so it needn't be nearer the real one than the gap without."], "values": {"surface_energy_J_per_m2": 0.13, "ionisation_energy_eV": 6.25, "electron_affinity_eV": 3.5, "ionisation_energy_hse06_eV": 6.5, "electron_affinity_hse06_eV": 3.38, "gap_at_face_eV": 2.76, "tensile_surface_stress_averaged_over_directions_N_per_m": 0.1, "outer_atoms_move_out_from_slab_middle_A": {"Br": -0.02, "Cs": -0.31}}, "structure": {"cell": {"a": 7.896, "c": 9.795}, "sites": [["Cs", "1a", 0, 0, 0], ["Cs", "2d", "1/3", "2/3", 0.3359], ["Bi", "2d", "1/3", "2/3", 0.8067], ["Br", "3e", 0.5, 0, 0], ["Br", "6i", 0.1638, 0.8362, 0.6591]], "relaxed_in": "r²SCAN+rVV10", "starting_structure": "a calculated one from the Materials Project", "slab": {"atoms": 42, "thickness_A": 29.4, "surface_cell": {"a": 7.9, "b": 7.9, "gamma": 120.0}}}, "ground_state": {"method": "r²SCAN+rVV10", "program": "dft", "energy_above_hull_meV_per_atom": 0, "magnetic_order": "none"}, "notes_on_the_results": {"notes": ["The values leave out spin–orbit coupling, which takes the crystal's gap from 2.76 to 1.91 eV, and can move both band edges.", "The remaining notes are on the crystal's structure and ground state.", "The crystal's relaxation began in space group C2/c with 28 atoms in the primitive cell, and ended within 0.03 Å of the higher symmetry of space group P-3m1."]}, "run_times": {"this_property": ["The learned potential PET-OMat, first guess at the structure, which DFT may not use (14 atoms): 7 s on 4 vCPUs (Intel Xeon).", "The learned potential PET-OMat, screening and relaxations of candidate slabs, 3 runs (at most 128 atoms): from 2.4 min (1 face) to 7.9 min (13 faces) on 16 vCPUs (AMD EPYC), summing to 13 min.", "r²SCAN+rVV10 relaxation in a fixed cell, 8 runs (cell with vacuum): from 15 s (42 atoms, 9 k-points, 2 steps) to 85 s (84 atoms, 3 k-points, 6 steps) on 16 vCPUs (AMD EPYC), summing to 5.0 min.", "r²SCAN+rVV10 single point, 7 runs: from 8 s (14 atoms, 3×3×3 k-mesh) to 31 s (28 atoms, 4 k-points, cell with vacuum) on 4 vCPUs (AMD EPYC), summing to 2.2 min.", "r²SCAN+rVV10 single point, 10 runs: from 13 s (28 atoms, 24 k-points) to 69 s (84 atoms, 6 k-points, cell with vacuum) on 16 vCPUs (AMD EPYC), summing to 4.7 min.", "r²SCAN+rVV10 single point with band energies, 4 runs (cell with vacuum): from 26 s (42 atoms, 9 k-points, bands at 7 k-points) to 2.1 min (84 atoms, 6 k-points, bands at 10 k-points) on 16 vCPUs (AMD EPYC), summing to 4.4 min.", "r²SCAN+rVV10 single point with band energies (14 atoms, 18 k-points, bands at 1 k-point): 9 s on 4 vCPUs (AMD EPYC).", "HSE06 single point with band energies (14 atoms, 18 k-points, bands at 2 k-points): 29 s on 16 vCPUs (AMD EPYC).", "HSE06 single point, 4 runs (cell with vacuum): from 35 s (28 atoms, 2 k-points) to 2.0 min (56 atoms, 2 k-points) on 16 vCPUs (AMD EPYC), summing to 4.5 min.", "Together these used 8.8 vCPU-hours.", "These runs were for 4 cuts of its faces together."]}}